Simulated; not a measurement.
{"conductor": "Au (fcc)", "boundary": "Σ5 (210)[001] symmetric tilt boundary", "disorientation_deg": 36.9, "series": ["The resistance of grain boundaries in Au (fcc): symmetric tilt about [001]", "The resistance of grain boundaries in Au (fcc): symmetric tilt about [11-2]", "The resistance of grain boundaries in Au (fcc): the misorientation of the (310) twin, on other planes through [001]", "The resistance of the Σ5 (210)[001] symmetric tilt boundary in cubic conductors"], "method": "Landauer transmission at zero bias between two semi-infinite perfect crystals, from plane-wave PAW DFT in our DFT code, in r²SCAN, PBEsol, LAK (the meta-GGA of Lebeda, Aschebrock and Kümmel) and PBEsol+SOC (with spin–orbit coupling), all on one structure. The junction's potential comes from a slab of 214 atoms, with about 15 Å or more of each crystal, k-points that span 38 Å or more, a Gaussian smearing of 0.1 eV and no search for lower electronic states. Each crystal's potential comes from a bulk run of its own. The plane waves fade out smoothly around 420 eV in r²SCAN, 330 eV in PBEsol, 570 eV in LAK and 330 eV in PBEsol+SOC. The conductance per area, G, is averaged over the electrons' energies at 300 K, with the atoms at rest, and is summed over 599 inequivalent k-points in r²SCAN, which the program refined. With G₁ and G₂ the perfect crystals' ballistic conductances, the specific resistance is 1/G − (1/G₁ + 1/G₂)/2, a formula that takes the arriving electrons' directions to be randomised. 1 fΩ m² is 10⁻¹⁵ Ω m². In r²SCAN, PBEsol, LAK and PBEsol+SOC we left out the program's second self-consistent run, at 300 K and on refined k-points.", "structure_found_by": "The clean boundary is flat, ordered and at 0 K. 22,169 trials on interatomic potentials, ranked by the learned potential PET-MAD, proposed its forms. r²SCAN relaxed the best in a periodic bicrystal, whose boundaries are about 14 Å apart, and this is the lowest that ended soundly, or the simplest that ties with it. It was then set between two perfect crystals at r²SCAN's lattice, which were held at the offset of that bicrystal's grains, and r²SCAN relaxed the 20 Å between them again, in a slab with about 7 Å or more of each.", "tests": "On 15 ordered grain boundaries in 11 conductors, 25 Å of each crystal in the slab changed the resistance by at most 0.5%. Relaxing a region about 10 Å thicker around each of those boundaries changed its resistance by at most 2%. As a second code, SIESTA with TBtrans repeated 200 of our smaller ordered boundaries in PBEsol, on the same structures and by the same formula. Of those, 95 had a guest, and 183 were drawn at random. It gave no result on 2 more. Our DFT code's whole resistance differed from SIESTA's by a median 1.3%, and by at most 20%.", "lab_check": "This method missed its lab check. As a share of what measured polycrystals show for each boundary crossed, which is itself uncertain by up to twofold, the median resistance of clean coincidence boundaries was about 90% in Al, 20% in Cu and 20% in Ni. Against less certain measurements it was about 50% in Au and 80% in Mo. Aluminium's coherent twin resisted 9 times as much as in its one measurement, in each of two programs. Earlier studies by this method missed too, as real boundaries in bulk metals resisted more than the calculated ones.", "results": {"r²SCAN": {"specific_resistance_fOhm_m2": 0.259, "conductance_per_fOhm_m2": 0.7268, "perfect_crystal's_ballistic_conductance_per_fOhm_m2": 0.895, "percent_of_channels_reflected": 18.8, "program's_estimate_of_the_k_sum's_error_in_the_conductance_percent": 0.3}, "PBEsol": {"specific_resistance_fOhm_m2": 0.28, "conductance_per_fOhm_m2": 0.7153, "perfect_crystal's_ballistic_conductance_per_fOhm_m2": 0.894, "percent_of_channels_reflected": 20.0, "program's_estimate_of_the_k_sum's_error_in_the_conductance_percent": 0.3}, "LAK": {"specific_resistance_fOhm_m2": 0.24, "conductance_per_fOhm_m2": 0.7363, "perfect_crystal's_ballistic_conductance_per_fOhm_m2": 0.895, "percent_of_channels_reflected": 17.7, "program's_estimate_of_the_k_sum's_error_in_the_conductance_percent": 0.3}, "PBEsol+SOC": {"specific_resistance_fOhm_m2": 0.316, "conductance_per_fOhm_m2": 0.6969, "perfect_crystal's_ballistic_conductance_per_fOhm_m2": 0.894, "percent_of_channels_reflected": 22.0, "program's_estimate_of_the_k_sum's_error_in_the_conductance_percent": 0.5}}, "range_across_methods_as_percent_of_their_mean": 27.6, "resistivity_that_one_such_boundary_across_a_line_every_10_nm_would_add_uOhm_cm": {"r²SCAN": 2.59, "PBEsol": 2.8, "LAK": 2.4, "PBEsol+SOC": 3.16}, "copper_calculated_likewise": {"boundary": "Σ5 (210)[001] symmetric tilt boundary", "specific_resistance_fOhm_m2": {"r²SCAN": 0.142, "PBEsol": 0.14, "LAK": 0.146}, "this_boundary's_over_that": {"r²SCAN": 1.8, "PBEsol": 2.0, "LAK": 1.6}}, "the_boundary": {"about": "In r²SCAN, for the clean boundary in the periodic bicrystal. A bond joins atoms within 3.52 Å. An atom is disturbed if its neighbours lie, as a root mean square, over a tenth of the shortest bond from their places in either grain.", "lattice_constants_A": [4.124, 4.124, 4.124], "energy_J_m2": 0.393, "excess_volume_A3_per_A2": 0.35, "repeat's_area_A2": 76.1, "the_boundary's_plane_is": "a glide plane", "disturbed_atoms_per_nm2": 36.8, "net_bonds_missing_per_nm2": 18.4, "shortest_distances_A": {"bicrystal": {"Au–Au": 2.73}, "bulk": {"Au–Au": 2.92}}}, "its_electrons": {"method": "r²SCAN", "percent_reflected_at_0.15_eV_below_the_Fermi_level_at_it_and_0.15_eV_above": [18, 19, 20], "least_and_most_Bader_charge_e": {"between_the_crystals": {"Au": [-0.04, 0.01]}, "in_the_lower_crystal": {"Au": 0.0}}}, "structure": {"repeat_in_the_plane_A": [[8.249, 0.0, 0.0], [0.0, 9.2226, 0.0]], "lower_crystal": {"fills_the_heights_below_A": 3.634, "vectors_A": [[-4.1245, 0.0, 0.0], [-2.0622, -4.6113, 0.0], [-2.0622, -1.8445, 0.9223]], "atoms_A": [["Au", 3.093, 0.0, 6.862]]}, "atoms_between_A": [["Au", 1.031, 5.531, 4.101], ["Au", 7.218, 0.924, 4.091], ["Au", 5.156, 5.529, 4.096], ["Au", 3.093, 0.924, 4.091], ["Au", 7.22, 3.687, 5.024], ["Au", 5.156, 8.293, 5.012], ["Au", 3.091, 3.687, 5.024], ["Au", 1.031, 8.292, 5.007], ["Au", 5.156, 1.851, 5.93], ["Au", 3.1, 6.441, 5.95], ["Au", 1.031, 1.845, 5.943], ["Au", 7.211, 6.441, 5.95], ["Au", 3.09, -0.007, 6.838], ["Au", 7.222, -0.007, 6.838], ["Au", 1.031, 4.593, 6.876], ["Au", 5.156, 4.597, 6.876], ["Au", 1.031, 7.348, 7.759], ["Au", 5.156, 7.361, 7.793], ["Au", 7.219, 2.757, 7.811], ["Au", 3.092, 2.757, 7.811], ["Au", 5.156, 0.928, 8.649], ["Au", 1.031, 0.93, 8.705], ["Au", 3.1, 5.493, 8.731], ["Au", 7.212, 5.493, 8.731], ["Au", 7.272, 8.276, 9.574], ["Au", 3.04, 8.276, 9.574], ["Au", 1.031, 3.681, 9.663], ["Au", 5.156, 3.616, 9.706], ["Au", 1.031, 6.446, 10.537], ["Au", 5.156, 6.34, 10.573], ["Au", 7.189, 1.835, 10.602], ["Au", 3.123, 1.835, 10.602], ["Au", 5.156, 9.055, 11.223], ["Au", 1.031, 0.046, 11.513], ["Au", 7.127, 4.556, 11.539], ["Au", 3.184, 4.556, 11.539], ["Au", 7.27, 7.432, 12.372], ["Au", 3.041, 7.431, 12.371], ["Au", 1.031, 2.776, 12.378], ["Au", 5.156, 3.266, 13.125], ["Au", 1.031, 5.427, 13.167], ["Au", 6.686, 0.871, 13.222], ["Au", 3.625, 0.87, 13.222], ["Au", 3.625, 5.482, 14.226], ["Au", 6.686, 5.482, 14.226], ["Au", 1.031, 0.816, 14.282], ["Au", 5.156, 7.878, 14.323], ["Au", 1.031, 7.387, 15.071], ["Au", 3.041, 2.82, 15.077], ["Au", 7.27, 2.82, 15.077], ["Au", 3.184, 9.167, 15.91], ["Au", 7.127, 9.167, 15.91], ["Au", 1.031, 4.658, 15.935], ["Au", 5.156, 4.444, 16.225], ["Au", 3.123, 6.447, 16.846], ["Au", 7.189, 6.447, 16.846], ["Au", 5.156, 1.729, 16.876], ["Au", 1.031, 1.834, 16.911], ["Au", 5.156, 8.227, 17.742], ["Au", 1.031, 8.293, 17.786], ["Au", 3.04, 3.665, 17.875], ["Au", 7.272, 3.665, 17.874], ["Au", 7.212, 0.882, 18.717], ["Au", 3.1, 0.882, 18.717], ["Au", 1.031, 5.541, 18.743], ["Au", 5.156, 5.539, 18.799], ["Au", 3.092, 7.369, 19.637], ["Au", 7.219, 7.369, 19.637], ["Au", 5.156, 2.75, 19.655], ["Au", 1.031, 2.737, 19.69], ["Au", 5.156, -0.014, 20.572], ["Au", 1.031, 9.204, 20.572], ["Au", 7.222, 4.604, 20.61], ["Au", 3.09, 4.604, 20.61], ["Au", 7.211, 1.83, 21.498], ["Au", 1.031, 6.456, 21.506], ["Au", 3.1, 1.83, 21.498], ["Au", 5.156, 6.462, 21.518], ["Au", 1.031, 3.681, 22.442], ["Au", 3.091, 8.299, 22.424], ["Au", 5.156, 3.682, 22.436], ["Au", 7.22, 8.299, 22.424], ["Au", 3.093, 5.535, 23.357], ["Au", 5.156, 0.917, 23.353], ["Au", 7.218, 5.535, 23.357], ["Au", 1.031, 0.919, 23.347]], "upper_crystal": {"fills_the_heights_above_A": 23.814, "vectors_A": [[4.1245, 0.0, 0.0], [2.0622, 4.6113, 0.0], [2.0622, 1.8445, 0.9223]], "atoms_A": [["Au", 5.156, 9.223, 20.586]]}}, "run_times": ["r²SCAN relaxation between two leads, in our DFT code (150 atoms): 23 s on one H200.", "r²SCAN transmission in our DFT code (214 atoms): 3,520 s on 32 vCPUs (AMD EPYC).", "PBEsol transmission in our DFT code (214 atoms): 4,272 s on 32 vCPUs (Intel Xeon).", "LAK transmission in our DFT code, in which at least one calculation stopped for want of memory (214 atoms): 989 s on 32 vCPUs (AMD EPYC 9755).", "LAK transmission in our DFT code (214 atoms): 467 s on one H100.", "PBEsol+SOC transmission in our DFT code (214 atoms): 1,201 s on one H100."]}